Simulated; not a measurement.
{"formula": "C2H7ClN4S", "space_group": "P2_1/c", "property": "band gap", "method": {"name": "HSE06, without phonons or spin–orbit coupling, but for the values that name the coupling", "program": "dft", "known_error": ""}, "structure": {"cell": {"a": 6.499, "b": 6.49, "c": 14.72, "beta": 90.63}, "sites": [["C", "4e", 0.0088, 0.239, 0.0339], ["C", "4e", 0.245, 0.2093, 0.1676], ["H", "4e", 0.1254, 0.7358, 0.0901], ["H", "4e", 0.1408, 0.1972, 0.4119], ["H", "4e", 0.1503, 0.6355, 0.3592], ["H", "4e", 0.2934, 0.6757, 0.4617], ["H", "4e", 0.3113, 0.198, 0.5371], ["H", "4e", 0.4677, 0.2224, 0.7596], ["H", "4e", 0.4821, 0.084, 0.6579], ["N", "4e", 0.007, 0.2161, 0.4461], ["N", "4e", 0.162, 0.6897, 0.424], ["N", "4e", 0.1934, 0.2451, 0.5781], ["N", "4e", 0.4212, 0.2034, 0.6939], ["S", "4e", 0.1104, 0.0503, 0.234], ["Cl", "4e", 0.4931, 0.736, 0.085]], "relaxed_in": "r²SCAN+rVV10", "starting_structure": "a measured one from the Crystallography Open Database"}, "values": {"band_gap_eV": 3.96, "gap_type": "direct", "valence_top_at": "Γ", "conduction_bottom_at": "Γ", "least_direct_gap_eV": 3.96, "band_gap_with_spin_orbit_eV": 3.96}, "ground_state": {"method": "r²SCAN+rVV10", "program": "dft", "energy_above_hull_meV_per_atom": 52, "band_gap_eV": 3.14, "magnetic_order": "none"}, "notes_on_the_results": {"notes": ["Spin–orbit coupling doesn't change the gap in r²SCAN on this structure, and so is taken not to change HSE06's.", "The remaining notes are on the crystal's structure and ground state.", "Its volume ends 5% smaller than in the measured structure from which it began. The calculation leaves out thermal and zero-point expansion."]}, "run_times": {"this_property": ["HSE06 single point with band energies (60 atoms, 8 k-points, bands at 4 k-points): 41 s on 16 vCPUs (Intel Xeon).", "r²SCAN single point, 2 runs (60 atoms): 10 s (18 k-points) and 21 s (64 k-points) on 16 vCPUs (Intel Xeon).", "r²SCAN single point with band energies, 2 runs (60 atoms, 18 k-points): 17 s (bands at 11 k-points) and 37 s (bands at 57 k-points) on 16 vCPUs (Intel Xeon).", "r²SCAN+SOC single point with band energies (60 atoms, 18 k-points, with a search for the band edges over many further k-points): 50 s on 16 vCPUs (Intel Xeon).", "Together these used 47 vCPU-minutes.", "Of these, the runs added for a study of the band edges with spin–orbit coupling (methods run: r²SCAN, r²SCAN+SOC) used 36 vCPU-minutes.", "A calculation may also rest on runs that weren't added for it."]}}